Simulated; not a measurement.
{"property": "energy of a planar fault", "host": "GaAs", "host_structure": "zinc-blende", "fault": "coherent twin boundary on (1 1 1)", "condition": "2×10²⁰ free holes per cm³", "series": ["The coherent twin boundary on (1 1 1) in zinc-blende GaAs, by free carriers"], "definition": "The energy is the excess over the perfect crystal, for each unit of the fault's area. The twin is a rotated one, which keeps the crystal's polarity. The carriers have a uniform background of opposite charge in place of dopants, in the neutral crystal's lattice. The smearing weakens their binding, and a deep level can draw only on the carriers of this short cell.", "method": "r²SCAN, with plane waves and PAW, in a periodic cell of 44 atoms with no vacuum, and two boundaries in its 72 Å. The stacking defines the structure, so none was searched for. The atoms and the cell relaxed along the normal, keeping the threefold symmetry. The plane waves faded out smoothly about a cutoff of 390 eV, with Gaussian smearing of 0.1 eV, and energies are taken to zero width. It was relaxed on 13×13×1 k-points, and its energy is on 25×25×2. The DFT code's search for lower electronic states ran on each final structure, and included magnetic ones. HSE06, PBEsol and LDA repeated it as single points on r²SCAN's structures, at 300, 300 and 300 eV. The structures were scaled by 0.999 for PBEsol and 0.989 for LDA, which brings the pure host to that functional's own volume. HSE06 took the coarser mesh, and its energies add r²SCAN's change from that to the finer one. There is no spin–orbit coupling, and no vibration or temperature. Neighbours are listed out to 2.99 Å, or to 1.22 times the nearest one's distance if that is more.", "known_errors": "Against measured intrinsic, I2 and single Shockley faults in 20 semiconductors, the median error was 10% (6 mJ/m²) in r²SCAN, 11% in HSE06, 18% in PBEsol and 29% in LDA. r²SCAN missed by a factor of 1.7 to 4.6 in ZnO, where it was low, and in GaN, InN, BeO, ZnS and ZnSe, where it was high. Other stackings' energies weren't checked. Cells half as long again moved 14 faults' energies by 1.2 mJ/m² (0.5%) on average, and at most by 9 (2.5%). The effect of strain or of carriers hasn't been checked against measurements.", "fault_energy_mJ_per_m2": {"r2SCAN": 24.9, "HSE06": 20.5, "PBEsol": 22.4, "LDA": 23.5}, "agreement": "The methods agree on the sign. They span 4.4, or 19% of their mean size.", "at_the_fault_r2SCAN": {"energy_for_each_cell_of_the_plane_meV": 21.6, "area_of_that_cell_ang2": 13.91, "on_the_coarser_mesh_mJ_per_m2": 24.5, "expansion_along_the_normal_ang": 0.023, "layers_by_cubic_or_hexagonal_stacking": "ccccchcccccccccchccccc", "nearest_inequivalent_atoms": [{"element": "As", "height_ang": -5.33, "stacking": "cubic", "neighbours_ang": "4 Ga at 2.455", "bader_charge_e": -0.76}, {"element": "Ga", "height_ang": -4.51, "stacking": "cubic", "neighbours_ang": "4 As at 2.454", "bader_charge_e": 0.77}, {"element": "As", "height_ang": -2.06, "stacking": "cubic", "neighbours_ang": "4 Ga at 2.456", "bader_charge_e": -0.76}, {"element": "Ga", "height_ang": -1.23, "stacking": "hexagonal", "neighbours_ang": "3 As at 2.457, 1 As at 2.467", "bader_charge_e": 0.77}, {"element": "As", "height_ang": 1.23, "stacking": "hexagonal", "neighbours_ang": "3 Ga at 2.456, 1 Ga at 2.467", "bader_charge_e": -0.76}, {"element": "Ga", "height_ang": 2.06, "stacking": "cubic", "neighbours_ang": "1 As at 2.451, 3 As at 2.456", "bader_charge_e": 0.78}, {"element": "As", "height_ang": 4.51, "stacking": "cubic", "neighbours_ang": "4 Ga at 2.454", "bader_charge_e": -0.76}, {"element": "Ga", "height_ang": 5.33, "stacking": "cubic", "neighbours_ang": "4 As at 2.454", "bader_charge_e": 0.77}]}, "perfect_crystal_r2SCAN": {"space_group": "F-43m (216)", "unstrained_cell_to_which_the_indices_refer": {"a_ang": 5.668, "b_ang": 5.668, "c_ang": 5.668, "alpha": 90.0, "beta": 90.0, "gamma": 90.0}, "bulk_modulus_at_fixed_shape_and_sites_GPa": 72, "unstrained_gap_eV": 0.96, "atoms": [{"element": "As", "neighbours_ang": "4 Ga at 2.454", "bader_charge_e": -0.76}, {"element": "Ga", "neighbours_ang": "4 As at 2.454", "bader_charge_e": 0.77}]}, "structure_r2SCAN": {"space_group": "P6_3mc (186)", "cell_ang": [[4.008, 0.0, 0.0], [2.004, 3.471, 0.0], [0.0, 0.0, 72.039]], "atoms_ang": ["Ga 0.000 0.000 -0.022", "As 0.000 0.000 2.431", "Ga 4.008 2.314 3.250", "As 4.008 2.314 5.704", "Ga 2.004 1.157 6.523", "As 2.004 1.157 8.977", "Ga 0.000 0.000 9.796", "As 0.000 0.000 12.250", "Ga 4.008 2.314 13.069", "As 4.008 2.314 15.521", "Ga 2.004 1.157 16.347", "As 2.004 1.157 18.813", "Ga 4.008 2.314 19.636", "As 4.008 2.314 22.087", "Ga 0.000 0.000 22.906", "As 0.000 0.000 25.360", "Ga 2.004 1.157 26.179", "As 2.004 1.157 28.632", "Ga 4.008 2.314 29.451", "As 4.008 2.314 31.905", "Ga 0.000 0.000 32.724", "As 0.000 0.000 35.178", "Ga 2.004 1.157 35.997", "As 2.004 1.157 38.451", "Ga 4.008 2.314 39.270", "As 4.008 2.314 41.724", "Ga 0.000 0.000 42.542", "As 0.000 0.000 44.997", "Ga 2.004 1.157 45.815", "As 2.004 1.157 48.269", "Ga 4.008 2.314 49.088", "As 4.008 2.314 51.541", "Ga 0.000 0.000 52.366", "As 0.000 0.000 54.833", "Ga 4.008 2.314 55.655", "As 4.008 2.314 58.107", "Ga 2.004 1.157 58.926", "As 2.004 1.157 61.379", "Ga 0.000 0.000 62.198", "As 0.000 0.000 64.652", "Ga 4.008 2.314 65.471", "As 4.008 2.314 67.925", "Ga 2.004 1.157 68.744", "As 2.004 1.157 71.197"]}, "notes_on_the_results": {"doubts": ["In HSE06 the DFT code warned of excitonic_instability. That is a numerical caution on a cell with little or no gap, and not a finding."]}, "run_times": ["r²SCAN relaxation of the perfect crystal, in the DFT code (2 atoms): 9 s on 8 vCPUs (AMD EPYC).", "r²SCAN relaxation of a fault, with single points of it and of the perfect crystal, in the DFT code (44 atoms): 741 s on 16 vCPUs (AMD EPYC).", "HSE06 single points on r²SCAN's structures, in the DFT code (44 atoms): 80 s on one H200.", "PBEsol search for the perfect crystal's volume, in the DFT code (2 atoms): 3 s on 8 vCPUs (AMD EPYC).", "PBEsol single points on r²SCAN's structures, in the DFT code (44 atoms): 318 s on 16 vCPUs (AMD EPYC).", "LDA search for the perfect crystal's volume, in the DFT code (2 atoms): 4 s on 8 vCPUs (AMD EPYC).", "LDA single points on r²SCAN's structures, in the DFT code (44 atoms): 291 s on 16 vCPUs (AMD EPYC)."]}